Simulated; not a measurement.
{"material": "amorphous Y₀.₆B₀.₄O₁.₅ on 4H-SiC", "family": "amorphous insulators on GaN and silicon carbide", "design": {"channel": "4H-SiC", "host": "Y", "guest": "B", "share": 0.4, "nitrogen": 0}, "what": "one cell of amorphous Y₀.₆B₀.₄O₁.₅", "formula": "Y26B18O66", "method": "Quenched from the melt with the learned potential PET-MAD, which also gave the vibrations, and relaxed with its cell in r²SCAN (our DFT code). The gap with vibrations is from one snapshot, so its difference from the gap at rest is noisy. A gap is at Γ. It passes over one filled level for every 20 anions, and up to as many empty ones that are spread over fewer than ten atoms. The optical permittivity is from r²SCAN in VASP.", "check_against_measurements": {"summary": "Barriers for holes were compared with 18 photoemission values from three groups, mostly of simple oxides on GaN. A change of insulator within one group's values was 0.63 eV off, against 1.03 eV for predicting no change, but among the metal oxides alone it was hardly better than predicting no change. Barriers for electrons failed the same check (1.6 eV off, no better than no change), and oxynitrides, the interface's own dipole and the other properties are unchecked.", "properties": {"barrier for holes": {"bar": "missed, with an error in a change of 0.63 eV, where 0.5 was allowed and predicting no change gives 1.03", "least_change_taken_as_resolved": "0.65 eV"}}, "failed": {"barrier for electrons": "an error in a change of 1.63 eV, against a bar of 0.50 and 1.60 for predicting no change"}}, "known_limit": "Against 12 measured cases on GaN and SiC, ten of this method's conduction edges were within about 0.8 eV, as often high as low. MgO's was about 3 eV too low, and that of an oxide of Al and Ti 1.5 eV too high. So a change in the barrier for electrons between insulators was no better than predicting none.", "caveats": ["By our own rule, a cell is partly crystallised if its cations' strongest Bragg peak is over half a perfect crystal's. Glassy ones have 0.15 to 0.4 of it, and some lie between.", "The hybrid's gaps of these glasses can miss those of real films by about 2 eV either way. Silica's is 9.9 eV against a measured 8.9 (Afanas'ev and Stesmans, 2000), and MgO's barriers on GaN are 2.3 eV for holes and 0.1 for electrons, against a measured 1.2 and 2.8 (Supardan and colleagues, 2019)."], "quench_ps": 14.7, "partly_crystallised": false, "density_g_cm3": 4.172, "optical_permittivity_zz": 3.221, "gap_ev": {"r2scan": 4.941, "hse06": 6.024, "dielectric_dependent_pbe0": 7.328, "dielectric_dependent_pbe0_with_vibrations": 6.907}, "cations": {"B": {"anions_around": 3.0, "median_bond_angstrom": 1.377}, "Y": {"anions_around": 6.846, "median_bond_angstrom": 2.326}}, "largest_force_left_ev_angstrom": 0.039, "structure_from_learned_potential": {"lattice_angstrom": [[11.234, 0.0, 0.0], [0.0, 11.234, 0.0], [0.0, 0.0, 11.234]], "sites_fractional": [["O", 0.4025, 0.9391, 0.4764], ["O", 0.1948, 0.2636, 0.7267], ["O", 0.2338, 0.1839, 0.9167], ["Y", 0.8625, 0.6173, 0.4654], ["O", 0.2041, 0.9306, 0.9689], ["B", 0.0463, 0.0475, 0.1845], ["O", 0.0941, 0.7601, 0.2142], ["O", 0.1962, 0.3399, 0.1583], ["O", 0.9855, 0.7594, 0.5146], ["Y", 0.087, 0.0674, 0.8095], ["O", 0.1483, 0.0171, 0.2478], ["B", 0.4938, 0.688, 0.0458], ["O", 0.6072, 0.1014, 0.7803], ["O", 0.6903, 0.3791, 0.1438], ["Y", 0.4878, 0.09, 0.3704], ["O", 0.7655, 0.217, 0.3437], ["B", 0.8609, 0.6977, 0.1542], ["Y", 0.6698, 0.8923, 0.5543], ["B", 0.0249, 0.415, 0.4019], ["Y", 0.3627, 0.255, 0.5925], ["B", 0.2352, 0.2824, 0.8442], ["O", 0.8165, 0.7955, 0.0815], ["O", 0.4622, 0.7554, 0.9505], ["B", 0.5842, 0.5482, 0.4424], ["O", 0.0611, 0.3068, 0.4446], ["O", 0.7709, 0.722, 0.6125], ["O", 0.556, 0.8242, 0.6952], ["O", 0.3076, 0.3496, 0.3988], ["O", 0.8318, 0.9826, 0.6263], ["O", 0.2144, 0.5936, 0.2724], ["O", 0.9874, 0.963, 0.1233], ["B", 0.2035, 0.7097, 0.2348], ["O", 0.3422, 0.4476, 0.6159], ["O", 0.4793, 0.5726, 0.3821], ["O", 0.6925, 0.2301, 0.6415], ["O", 0.9544, 0.3787, 0.0161], ["Y", 0.8664, 0.2922, 0.1864], ["Y", 0.0371, 0.8819, 0.3816], ["Y", 0.5642, 0.5179, 0.2019], ["O", 0.547, 0.3035, 0.0017], ["Y", 0.0553, 0.8005, 0.0082], ["O", 0.7419, 0.2251, 0.0137], ["O", 0.7702, 0.0556, 0.203], ["O", 0.9488, 0.0352, 0.458], ["O", 0.3043, 0.7783, 0.2226], ["Y", 0.2544, 0.5371, 0.4628], ["O", 0.9154, 0.6112, 0.0904], ["B", 0.6086, 0.1424, 0.6647], ["Y", 0.8438, 0.0409, 0.0086], ["O", 0.8525, 0.4327, 0.553], ["O", 0.9669, 0.4274, 0.2927], ["O", 0.4881, 0.3451, 0.723], ["O", 0.5741, 0.7147, 0.1368], ["Y", 0.3218, 0.9625, 0.1506], ["B", 0.7531, 0.8024, 0.9701], ["O", 0.1621, 0.6279, 0.01], ["Y", 0.8802, 0.5346, 0.8943], ["Y", 0.6645, 0.3061, 0.8243], ["B", 0.6533, 0.2995, 0.0586], ["O", 0.0083, 0.1621, 0.1968], ["O", 0.7068, 0.4918, 0.8308], ["O", 0.6258, 0.7856, 0.4016], ["Y", 0.0951, 0.5018, 0.1398], ["Y", 0.5306, 0.9303, 0.8511], ["O", 0.6918, 0.9086, 0.9682], ["Y", 0.3518, 0.2762, 0.0647], ["O", 0.6801, 0.0252, 0.3877], ["O", 0.6826, 0.5191, 0.3698], ["O", 0.1959, 0.6571, 0.7511], ["Y", 0.6297, 0.6398, 0.7275], ["B", 0.3063, 0.9673, 0.9109], ["O", 0.4414, 0.3728, 0.2315], ["O", 0.9755, 0.1403, 0.6473], ["B", 0.9395, 0.2937, 0.925], ["O", 0.4528, 0.5544, 0.7624], ["O", 0.8869, 0.3341, 0.8217], ["O", 0.8423, 0.7156, 0.2716], ["Y", 0.1784, 0.2136, 0.3072], ["B", 0.4184, 0.3421, 0.3456], ["Y", 0.7003, 0.3444, 0.4867], ["B", 0.2929, 0.9952, 0.4731], ["B", 0.4309, 0.4526, 0.7007], ["B", 0.0844, 0.6163, 0.7785], ["O", 0.445, 0.5738, 0.0545], ["O", 0.329, 0.9473, 0.7931], ["O", 0.7595, 0.7206, 0.8842], ["Y", 0.2551, 0.8224, 0.65], ["B", 0.9203, 0.0562, 0.5739], ["O", 0.2948, 0.1175, 0.4602], ["O", 0.3087, 0.7085, 0.5044], ["Y", 0.9992, 0.3419, 0.6428], ["O", 0.9476, 0.9322, 0.8865], ["O", 0.1946, 0.9297, 0.4835], ["O", 0.5048, 0.2914, 0.4195], ["O", 0.3984, 0.0136, 0.9788], ["B", 0.7461, 0.0995, 0.3148], ["Y", 0.4338, 0.7705, 0.3719], ["O", 0.0549, 0.5149, 0.4666], ["O", 0.0975, 0.911, 0.7013], ["O", 0.5973, 0.5256, 0.5596], ["Y", 0.9262, 0.8256, 0.7041], ["O", 0.2793, 0.387, 0.8923], ["O", 0.3558, 0.1438, 0.2179], ["Y", 0.3168, 0.5841, 0.9026], ["Y", 0.6755, 0.8658, 0.2334], ["O", 0.4916, 0.9351, 0.2463], ["O", 0.9698, 0.1771, 0.936], ["O", 0.5265, 0.1091, 0.5821], ["O", 0.0403, 0.5057, 0.7569], ["O", 0.0018, 0.6912, 0.8355]]}, "structure_after_r2scan": {"lattice_angstrom": [[11.644, -0.195, -0.181], [-0.195, 11.287, -0.207], [-0.181, -0.207, 10.798]], "sites_fractional": [["O", 0.363, 0.9486, 0.3847], ["O", 0.1896, 0.2703, 0.7168], ["O", 0.229, 0.1945, 0.9128], ["Y", 0.872, 0.6136, 0.4638], ["O", 0.2026, 0.9246, 0.9615], ["B", 0.0397, 0.033, 0.1857], ["O", 0.1106, 0.7521, 0.2147], ["O", 0.1941, 0.3478, 0.1554], ["O", 0.0079, 0.746, 0.5272], ["Y", 0.0786, 0.0804, 0.8128], ["O", 0.1476, 0.0173, 0.2362], ["B", 0.483, 0.6829, 0.0588], ["O", 0.5941, 0.0973, 0.7837], ["O", 0.7147, 0.3784, 0.1738], ["Y", 0.4877, 0.0948, 0.3625], ["O", 0.7752, 0.2215, 0.3608], ["B", 0.8666, 0.701, 0.1606], ["Y", 0.6788, 0.8945, 0.5613], ["B", 0.0331, 0.4185, 0.3949], ["Y", 0.358, 0.2536, 0.5944], ["B", 0.2314, 0.2916, 0.8391], ["O", 0.7843, 0.7697, 0.0988], ["O", 0.4591, 0.7534, 0.9623], ["B", 0.5877, 0.55, 0.4474], ["O", 0.0293, 0.2967, 0.3913], ["O", 0.7762, 0.7231, 0.6018], ["O", 0.5796, 0.8234, 0.7059], ["O", 0.31, 0.3476, 0.4027], ["O", 0.8389, 0.9843, 0.6363], ["O", 0.2335, 0.6004, 0.2775], ["O", 0.9714, 0.9356, 0.152], ["B", 0.219, 0.7105, 0.2281], ["O", 0.3559, 0.4471, 0.6269], ["O", 0.4849, 0.571, 0.3877], ["O", 0.6685, 0.2248, 0.6382], ["O", 0.9511, 0.3827, 0.024], ["Y", 0.8885, 0.2964, 0.2171], ["Y", 0.0237, 0.8644, 0.3684], ["Y", 0.571, 0.5077, 0.1938], ["O", 0.5643, 0.3226, 0.0256], ["Y", 0.0622, 0.7971, 0.0099], ["O", 0.744, 0.2255, 0.023], ["O", 0.7728, 0.0577, 0.2137], ["O", 0.9356, 0.0142, 0.45], ["O", 0.3123, 0.7771, 0.1943], ["Y", 0.2746, 0.5393, 0.4746], ["O", 0.9312, 0.6324, 0.0851], ["B", 0.586, 0.138, 0.6656], ["Y", 0.8513, 0.047, 0.0232], ["O", 0.8585, 0.4333, 0.5464], ["O", 0.9743, 0.4727, 0.2995], ["O", 0.4885, 0.3404, 0.7395], ["O", 0.5559, 0.7101, 0.1609], ["Y", 0.3243, 0.9684, 0.1463], ["B", 0.7549, 0.7983, 0.9752], ["O", 0.1661, 0.6279, 0.0005], ["Y", 0.8843, 0.5347, 0.8934], ["Y", 0.6636, 0.3058, 0.8341], ["B", 0.6707, 0.3038, 0.079], ["O", 0.0009, 0.1454, 0.1745], ["O", 0.7101, 0.4935, 0.8386], ["O", 0.6099, 0.8066, 0.3985], ["Y", 0.1017, 0.5108, 0.1365], ["Y", 0.5278, 0.9247, 0.8619], ["O", 0.6993, 0.9046, 0.9756], ["Y", 0.352, 0.2952, 0.0629], ["O", 0.673, 0.0389, 0.3979], ["O", 0.6829, 0.5315, 0.3743], ["O", 0.1889, 0.6396, 0.7334], ["Y", 0.6387, 0.6408, 0.7316], ["B", 0.302, 0.9462, 0.897], ["O", 0.4391, 0.3803, 0.2361], ["O", 0.978, 0.1443, 0.6345], ["B", 0.9298, 0.2979, 0.9259], ["O", 0.4714, 0.5534, 0.7793], ["O", 0.876, 0.336, 0.8198], ["O", 0.8726, 0.7206, 0.2854], ["Y", 0.1819, 0.2135, 0.2943], ["B", 0.4173, 0.3436, 0.3509], ["Y", 0.696, 0.3494, 0.4942], ["B", 0.2702, 0.9971, 0.441], ["B", 0.4433, 0.4496, 0.7162], ["B", 0.0834, 0.6056, 0.774], ["O", 0.4378, 0.5664, 0.0551], ["O", 0.3272, 0.8981, 0.7842], ["O", 0.7788, 0.7281, 0.8771], ["Y", 0.2094, 0.8118, 0.6333], ["B", 0.9196, 0.0504, 0.5698], ["O", 0.2764, 0.119, 0.4603], ["O", 0.3241, 0.7188, 0.5083], ["Y", 0.0015, 0.3407, 0.6336], ["O", 0.9511, 0.9328, 0.9037], ["O", 0.1814, 0.9271, 0.4724], ["O", 0.502, 0.2932, 0.4235], ["O", 0.3875, 0.0132, 0.9615], ["B", 0.747, 0.1052, 0.3277], ["Y", 0.433, 0.7603, 0.356], ["O", 0.0895, 0.4786, 0.4916], ["O", 0.0832, 0.9238, 0.7065], ["O", 0.6008, 0.5183, 0.5671], ["Y", 0.9212, 0.8271, 0.7164], ["O", 0.2809, 0.3958, 0.8897], ["O", 0.3507, 0.1563, 0.2097], ["Y", 0.3183, 0.5953, 0.8918], ["Y", 0.6643, 0.8814, 0.2269], ["O", 0.507, 0.9647, 0.2055], ["O", 0.9596, 0.1828, 0.93], ["O", 0.499, 0.1021, 0.5822], ["O", 0.0378, 0.4933, 0.7678], ["O", 0.0088, 0.6882, 0.8255]]}, "run_times": ["r²SCAN and HSE06 on the channel's crystal in our DFT code (8 atoms): 8 s on 16 vCPUs (Intel Xeon).", "melt, quench and vibrations of the glass with PET-MAD, 6 runs (110 atoms): 1,364 to 1,529 s each on 4 vCPUs (Intel Xeon).", "r²SCAN relaxation of the glass in our DFT code, 6 runs (110 atoms): 277 to 984 s each on 16 vCPUs (AMD EPYC, Intel Xeon).", "levels of the glass in our DFT code, once with HSE06 and twice with dielectric-dependent PBE0, 6 runs (110 atoms): 266 to 336 s each on 16 vCPUs (AMD EPYC).", "melt and quench of the insulator on the channel with PET-MAD, 10 runs (280 atoms): 741 to 1,425 s each on 16 vCPUs (AMD EPYC).", "r²SCAN relaxation of the stack in our DFT code, 10 runs (376 atoms): 195 to 433 s each on 16 vCPUs (AMD EPYC, Intel Xeon)."]}